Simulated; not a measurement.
{"formula": "C12H9Cl3INO", "space_group": "P-1", "property": "effective masses", "method": {"name": "r²SCAN+rVV10 without spin–orbit coupling or phonons, as the bare bands' conductivity masses, averaged over each edge's carriers at 300 K", "program": "The DFT code and BoltzTraP2 26.3.1"}, "notes": ["A carrier's mass is the harmonic mean over directions.", "The distance to the next band is the least at one k-point, among the states within 0.1 eV of the edge.", "A density-of-states mass gives the effective density of states at 300 K, and can lie under the conductivity mass where a band isn't parabolic.", "Spin–orbit coupling on its heavy atoms can change the masses markedly.", "Values are capped at 50 mₑ. A heavier mass is only rough, and the interpolation's noise can make it far too light.", "Coordinates of k are in the reciprocal axes of the conventional cell.", "The remaining notes are on the crystal's structure and ground state.", "In a crystal of molecules, the gap in r²SCAN+rVV10 was typically 35 to 45% narrower than by G₀W₀ in our tests."], "structure": {"cell": {"a": 6.952, "b": 9.24, "c": 11.354, "alpha": 84.3, "beta": 79.21, "gamma": 77.04}, "sites": [["C", "2i", 0.045, 0.0975, 0.23], ["C", "2i", 0.0581, 0.7545, 0.944], ["C", "2i", 0.0672, 0.2114, 0.1414], ["C", "2i", 0.1015, 0.9842, 0.7694], ["C", "2i", 0.1414, 0.582, 0.5995], ["C", "2i", 0.145, 0.6579, 0.487], ["C", "2i", 0.2043, 0.8359, 0.9415], ["C", "2i", 0.2253, 0.9517, 0.8554], ["C", "2i", 0.2386, 0.4342, 0.6083], ["C", "2i", 0.248, 0.585, 0.3848], ["C", "2i", 0.3429, 0.3585, 0.5074], ["C", "2i", 0.3456, 0.4376, 0.3957], ["H", "2i", 0.0265, 0.1596, 0.4491], ["H", "2i", 0.0417, 0.6643, 0.0113], ["H", "2i", 0.0646, 0.6366, 0.6803], ["H", "2i", 0.1184, 0.0734, 0.7013], ["H", "2i", 0.1826, 0.2741, 0.139], ["H", "2i", 0.1772, 0.9641, 0.3587], ["H", "2i", 0.2497, 0.6431, 0.2971], ["H", "2i", 0.2944, 0.1011, 0.2989], ["H", "2i", 0.3382, 1.0162, 0.8545], ["O", "2i", 0.0512, 0.8009, 0.4725], ["N", "2i", 0.1604, 0.0706, 0.3225], ["I", "2i", 0.4032, 0.776, 0.0651], ["Cl", "2i", 0.2246, 0.3441, 0.7494], ["Cl", "2i", 0.462, 0.1746, 0.5196], ["Cl", "2i", 0.4717, 0.3511, 0.267]], "relaxed_in": "r²SCAN+rVV10", "starting_structure": "a measured one from the Crystallography Open Database"}, "values": {"electron_mass_mₑ": 6.7, "electron_masses_by_direction_mₑ": {"at 12° from [1−11]": 3.9, "at 23° from the normal to the bc plane": 7.3, "at 14° from b": 17}, "electron_density_of_states_mass_mₑ": 6.2, "effective_density_of_conduction_states_at_300_K_per_cm3": 3.8e+20, "conduction_bottom_at": "zone-boundary point k = (0.5, 0.5, 0.5)", "distance_to_the_next_conduction_band_eV": 0.07, "hole_mass_mₑ": 15, "hole_masses_by_direction_mₑ": {"at 5° from a": 6.3, "at 16° from [011]": 32, "at 3° from [01−1]": "over 50"}, "hole_density_of_states_mass_mₑ": 8.9, "effective_density_of_valence_states_at_300_K_per_cm3": 6.6e+20, "valence_top_at": "zone-boundary point k = (0, 0, 0.5)", "distance_to_the_next_valence_band_eV": 0.17}, "ground_state": {"method": "r²SCAN+rVV10", "program": "dft", "energy_above_hull_meV_per_atom": 273, "magnetic_order": "none"}, "notes_on_the_results": {"notes": ["Holes, whose edge lies at the zone-boundary point k = (0, 0, 0.5): 6.27 mₑ at 5° from a, 31.6 at 16° from [011] and 76 at 3° from [01−1], with a harmonic mean of 14.7. Their density-of-states mass, with all bands and valleys, is 8.86 mₑ. At the edge's own wavevector, the next band lies 0.23 eV lower. Among the states within 0.1 eV of the edge, that vertical distance falls to about 0.17 eV."], "on_the_method": {"known_error": "We have no test on crystals of molecules or on bands as narrow as its electrons' and holes', whose masses depend strongly on the functional, and whose real carriers often hop as small polarons."}}, "run_times": {"this_property": ["r²SCAN+rVV10 single point with band energies, 5 runs (54 atoms, 18 k-points): from 10 s (bands at 2 k-points) to 1.8 min (bands at 320 k-points) on 16 vCPUs, summing to 4.1 min.", "BoltzTraP2, band interpolation and Boltzmann transport (54 atoms, 9 bands, 297 irreducible k-points): 2 s on 4 vCPUs (AMD EPYC).", "Together these used 65 vCPU-minutes."]}}